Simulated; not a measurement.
{"formula": "Ni2FeSe3", "space_group": "P2_1/m", "property": "band gap", "method": {"name": "HSE06, without phonons or spin–orbit coupling", "program": "dft", "known_error": "In our tests HSE06 left no gap in two magnets that are measured to have one of about 1 eV or more."}, "notes": ["The calculation keeps the crystal's symmetry, so it could miss a gap that needs orbitals or charges to order, or atoms to pair.", "The remaining notes are on the crystal's structure and ground state.", "Without a U, r²SCAN+rVV10 can turn an insulating sulfide or selenide with moments into a metal, as r²SCAN did GaV₄S₈ in our tests, though most such metals had no gap in HSE06 either.", "r²SCAN+rVV10 can give a metal moments that are too large, or that the real one lacks, and can choose the wrong order."], "caution": "Some of these results are doubtful; see the notes after them.", "values": {"band_gap_eV": 0.0}, "structure": {"cell": {"a": 6.745, "b": 3.524, "c": 9.28, "beta": 102.71}, "sites": [["Ni", "2e", 0.0565, 0.25, 0.4246], ["Ni", "2e", 0.5976, 0.25, 0.0869], ["Fe", "2e", 0.219, 0.25, 0.7077], ["Se", "2e", 0.5705, 0.25, 0.8286], ["Se", "2e", 0.7231, 0.25, 0.4925], ["Se", "2e", 0.9502, 0.25, 0.1694]], "relaxed_in": "r²SCAN+rVV10", "starting_structure": "a calculated one from the Alexandria database"}, "ground_state": {"method": "r²SCAN+rVV10", "program": "dft", "energy_above_hull_meV_per_atom": 83, "band_gap_eV": 0.0, "magnetic_order": "ferrimagnetic"}, "notes_on_the_results": {"notes": ["Neither spin has a gap at the Fermi level in HSE06.", "HSE06's state is the lower of two that were found with the d or f orbitals filled differently, by 4 meV per atom.", "The moments change markedly in HSE06: one on Ni is 1.08 μB, against 0.28 μB in r²SCAN+rVV10."]}, "run_times": {"this_property": ["HSE06 single point with band energies, 2 runs (12 atoms, 72 k-points, bands at 13 k-points, spin-polarised): 90 s to 4.7 min each on 16 vCPUs.", "PBEsol+U single point, 2 runs (12 atoms, 12 k-points, spin-polarised): 12 to 47 s each on 4 vCPUs (Intel Xeon).", "PBEsol+U search for the lowest filling of the orbitals (12 atoms, 12 k-points, spin-polarised, light settings): 3.2 min on 4 vCPUs (Intel Xeon).", "Together these used 1.9 vCPU-hours."]}}